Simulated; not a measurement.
{"formula": "KCl", "space_group": "Pm-3m", "property": "large polarons", "method": {"name": "r²SCAN+rVV10, by Fröhlich's model and Feynman's solution of it, from the band masses, the Born charges and the vibrations at Γ, with the response to a field in r²SCAN", "program": "dft", "known_error": "In our tests on six simple semiconductors and halides, the electrons' coupling lay within 20% of the value that follows from measurements in five (listed by Devreese, arXiv:cond-mat/0004497) and was half of it in CuCl (whose measured phonon we took from memory), and holes, edges of d or f bands and compounds of Pb, Bi or Po weren't tested."}, "notes": ["Masses are in electron masses, at the polar phonons' energy from each band edge, and α is the Fröhlich coupling. The model leaves out short-range forces, which can trap a carrier whatever its α.", "The remaining notes are on the crystal's structure and ground state.", "A real form can lie above another if it is made at high pressure or temperature. DFT can also misrank two forms, as r²SCAN puts rutile above anatase, and hcp Co above bcc.", "The gap of a halide in r²SCAN+rVV10 is typically 25 to 35% too narrow, by our tests."], "structure": {"cell": {"a": 3.733}, "sites": [["K", "1a", 0, 0, 0], ["Cl", "1b", 0.5, 0.5, 0.5]], "relaxed_in": "r²SCAN+rVV10", "starting_structure": "a calculated one from the Materials Project"}, "values": {"electron_frohlich_coupling": 3.47, "electron_polaron_binding_meV": 96, "electron_polaron_mass_m_e": 0.85, "hole_frohlich_coupling": 7.42, "hole_polaron_binding_meV": null, "hole_polaron_mass_m_e": null, "mean_longitudinal_polar_phonon_meV": 26}, "ground_state": {"method": "r²SCAN+rVV10", "program": "dft", "energy_above_hull_meV_per_atom": 30, "magnetic_order": "none"}, "notes_on_the_results": {"notes": ["ε∞ is 2.53 and ε₀ is 6.55, and 1/ε∞ − 1/ε₀, as a mean over directions, is 0.243. The longitudinal polar modes that screen most lie at about 26 meV.", "Electrons, at Γ: the conductivity mass is 0.40, and α uses ⟨√m⟩² = 0.40. Summed over the polar modes, α is 3.47, and with a mean phonon of 26 meV the length √(ħ/2mω) is 19.1 Å. The polaron is bound by 95.9 meV, and its mass is 0.85.", "Holes, at M: the conductivity mass is 1.3, and α uses ⟨√m⟩² = 1.8. Summed over the polar modes, α is 7.42, and with a mean phonon of 26 meV the length √(ħ/2mω) is 9.0 Å. The polaron is bound by 230 meV, and its mass is 160. With the band's anisotropy, the coupling is taken to add to the polaron's mass as α = 10.11 would in a round band. By direction and band, the masses run from about 0.57 to 4.3 or more, so one mass stands for them only roughly. The polaron's binding and mass count as no value, since so strongly coupled a carrier may well trap itself and hop, which a large polaron's model doesn't describe.", "The remaining notes are on the crystal's structure and ground state.", "The crystal lies 30 meV per atom above another structure of this formula, a measured one (COD 9003112) in space group Fm-3m."]}, "run_times": {"this_property": ["r²SCAN+rVV10 finite-difference Γ-point phonons with their ground state (2 atoms, 256 k-points): 13 s on 4 vCPUs (Intel Xeon).", "r²SCAN DFPT permittivity and Born charges with their ground state (2 atoms, 256 k-points, further k-points of its own for the field's response): 10 s on 4 vCPUs (Intel Xeon).", "r²SCAN+rVV10 single point with band energies, 2 runs (2 atoms, 256 k-points, bands at 49 k-points): 5 to 8 s each on 4 vCPUs (Intel Xeon).", "Together these used 2.4 vCPU-minutes."]}}